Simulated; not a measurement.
{"step": "Si• + HF → Si–F + H", "site": "a dangling bond on Si, backed by two Si and one O", "place": "0.7 Å into the Si from interface 1, the upper (001) face of Si under HfSiO₄", "stack": "HfSiO₄ on Si(001)", "series": ["a molecule that passivates one dangling bond and frees an H atom (at H108, a dangling bond on Si, backed by two Si and one O) in a stack of HfSiO₄ on Si(001), by the molecule", "the step X• + HF → X–F + H (X is the site's own atom), at the dangling bonds in a stack of HfSiO₄ on Si(001)"], "model": "The clean cell has 234 atoms and is 10.9 × 10.9 Å in the plane. It repeats 17 Å of Si and 16 Å of amorphous HfSiO₄, with no vacuum. The cell is a periodic stack of 17 Å of Si(001), at its own r²SCAN lattice in the plane, and 16 Å of amorphous HfSiO₄, of about 5.5 g/cm³. The channel's two faces have 24 Si–O and 4 Si–H bonds, and 2 Si–Si between their own atoms. The film has just enough oxygen to close every shell. The learned potentials NEP89 and PET-MAD melted the film and cooled it over about 160 ps, with restraints that kept the faces' chosen bonds, the layers and a small dipole, and kept it from crystallising. It was chosen from several such quenches for a clean gap and a weak field in the channel, in r²SCAN. r²SCAN made and undid 24 defects in it, to let it settle, and relaxed its atoms and its period. A real interface has many local structures, and this is only one model.", "method": "Plane-wave PAW DFT in our DFT code, with waves that fade out about a cutoff of 510 eV and end at 561, the one k-point (¼, ¼, ¼) and 0.01 eV of Gaussian smearing. A model of springs sketched routes for this step, with its possible partners and the sides from which they meet. A learned potential followed those, and proposed 3 routes. The meta-GGA r²SCAN took a single point at each one's top, and relaxed the ends of each, with all atoms free in a fixed lattice. It ran a climbing-image nudged elastic band of five inner images on 3 of them, and the one with about the lowest top is given, with a preference for the named bonds and for low ends. The screened hybrid HSE06 then relaxed that route's ends and band again. The values in the double range-separated hybrid HISS and the long-range corrected hybrid LC-ωPBE are single points on HSE06's structures. The values in r²SCAN+rVV10 and the GGA RPBE are single points on r²SCAN's structures. The periodic images of each stage's fitted dipole are removed by this study's own model of layered dielectrics. Every functional's start, top and end were solved with a search for lower electronic states. This is one step at one site of one model, and another mechanism can be lower. The energies have no vibrations, tunnelling or temperature.", "known_errors": "Against 10 measured activation energies of H₂'s reaction with dangling bonds and of the H's loss, with zero-point terms, HSE06 was 0.35 eV off on average (16% of their size). That missed our marks, but beat predicting no change between like cases. The others' mean misses were: HISS 0.36 eV (17%), r²SCAN 0.39 eV (18%). At the Si and Ge of a channel, its barriers counted from H₂ in the gas were on average 0.33 eV too low (21%), and its energies to free an H atom 0.48 eV too high (18%). Some of the measured barriers count from H₂ dissolved in the oxide, which could move that first error by 0.1 eV (6%) either way. Those are all in Si, SiGe, SiC or SiO₂, and no other material's, passivant's or step's energy was checked. In 162 cases drawn at random, a wider search from another seed found a top over 0.1 eV lower in r²SCAN for 11, by up to 1.05 eV (65% of its barrier). In 124 cases, VASP's r²SCAN barrier on the same structures differed by 0.01 eV on average (0.9%). A site alone was relaxed once from the clean stack's structure, with no search for lower forms. ", "notes": ["In HSE06 and r²SCAN the H that is given off ends bonded to Si95, and not as a free atom."], "conventions": "The reaction energy is the end's less the start's. Each is this route's own local minimum, with the reactants or the products side by side, and their lowest form can lie well under it. Atoms keep their numbers in the clean stack, but for added ones and the site's own H, which follow those, and z runs across the layers. Each near atom is given in one periodic image, so a bond may cross the cell's edge. An IAO charge is an atom's charge in our DFT code's intrinsic atomic orbitals.", "bonds_in_HSE06": {"broken": ["Si87–Si95", "F235–H236"], "formed": ["Si95–H236", "Si97–F235"]}, "barrier_eV": {"HSE06": 0.99, "HISS": 1.18, "LC-ωPBE": 1.38, "r²SCAN": 0.97, "r²SCAN+rVV10": 0.98, "RPBE": 0.8}, "reverse_barrier_eV": {"HSE06": 1.79, "HISS": 2.06, "LC-ωPBE": 2.26, "r²SCAN": 1.85, "r²SCAN+rVV10": 1.82, "RPBE": 1.5}, "reaction_energy_eV": {"HSE06": -0.8, "HISS": -0.89, "LC-ωPBE": -0.88, "r²SCAN": -0.88, "r²SCAN+rVV10": -0.85, "RPBE": -0.7}, "eV over the neutral dangling bond alone and HF in the gas": {"start": {"HSE06": -0.13, "HISS": -0.16, "LC-ωPBE": -0.16, "r²SCAN": -0.32, "r²SCAN+rVV10": -0.49, "RPBE": 0.19}, "top": {"HSE06": 0.86, "HISS": 1.01, "LC-ωPBE": 1.22, "r²SCAN": 0.64, "r²SCAN+rVV10": 0.48, "RPBE": 0.99}, "end": {"HSE06": -0.93, "HISS": -1.05, "LC-ωPBE": -1.04, "r²SCAN": -1.2, "r²SCAN+rVV10": -1.34, "RPBE": -0.51}}, "eV over the neutral passivated site alone and a free H atom": {"start": {"HSE06": -0.05, "HISS": 0.05, "LC-ωPBE": 0.1, "r²SCAN": -0.16, "r²SCAN+rVV10": -0.25, "RPBE": -0.08}, "top": {"HSE06": 0.94, "HISS": 1.23, "LC-ωPBE": 1.48, "r²SCAN": 0.81, "r²SCAN+rVV10": 0.72, "RPBE": 0.72}, "end": {"HSE06": -0.85, "HISS": -0.84, "LC-ωPBE": -0.78, "r²SCAN": -1.04, "r²SCAN+rVV10": -1.1, "RPBE": -0.78}}, "reaction_energy_between_the_separated_parts_eV": {"HSE06": -0.08, "HISS": -0.21, "LC-ωPBE": -0.26, "r²SCAN": -0.17, "r²SCAN+rVV10": -0.24, "RPBE": 0.27}, "agreement_of_the_functionals": {"spread_of_the_barrier": "0.58 eV, or 59% of HSE06's barrier", "all_give_the_reaction_energy_one_sign": true}, "paths": {"HSE06": {"distance_along_it_angstrom": [0.0, 1.26, 1.92, 3.19, 4.34, 5.14, 5.97], "uncorrected_energy_eV": [0.0, 0.31, 0.13, 0.6, 0.99, -0.69, -0.8], "lengths_angstrom": {"Si87–Si95": [2.39, 2.39, 2.39, 2.39, 2.49, 2.66, 3.11], "Si95–H236": [3.22, 3.23, 3.2, 2.94, 2.28, 1.53, 1.51], "Si97–F235": [3.09, 3.15, 3.0, 2.83, 1.92, 1.61, 1.61], "F235–H236": [0.97, 0.94, 0.94, 0.93, 1.04, 2.1, 2.4]}}, "r²SCAN": {"distance_along_it_angstrom": [0.0, 0.72, 1.56, 2.41, 3.1, 3.95, 4.72], "uncorrected_energy_eV": [0.0, 0.1, 0.5, 0.76, 0.97, -0.8, -0.88], "lengths_angstrom": {"Si87–Si95": [2.4, 2.39, 2.39, 2.4, 2.48, 2.7, 3.08], "Si95–H236": [3.22, 3.17, 3.02, 2.6, 2.34, 1.53, 1.51], "Si97–F235": [3.09, 2.89, 2.77, 2.68, 1.95, 1.61, 1.61], "F235–H236": [0.98, 0.96, 0.94, 0.93, 1.03, 2.14, 2.41]}}}, "hydrogen's_vibrations_in_r²SCAN": {"moving_atoms_with_all_others_held": ["H236"], "harmonic_modes_per_cm": {"start": [825, 1043, 2814], "top": [538, 730, 1274], "end": [581, 614, 2037]}, "note": "The top's unstable mode needs atoms that are held here, so it isn't among these, and the top's zero-point term keeps a mode too many.", "zero_point_energy_to_add_eV": {"barrier": {"H": -0.133, "D": -0.094}, "reverse_barrier": {"H": -0.043, "D": -0.03}, "reaction_energy": {"H": -0.09, "D": -0.064}}}, "rates": {"about": "Estimates as (kT/h) exp(−barrier/kT), with any zero-point term above, and with no entropy or tunnelling. They are for atoms that already lie as at that end, so the supply of a reactant isn't in them. A barrier under 0.15 eV has none, nor has a path with no top between its ends, or an end that is held or that lies over a dip. The isotope ratio is from the harmonic partition functions of the modes above. An error of 0.1 eV is a factor of 18 at 125 °C, and of 6 at 400 °C.", "forward at 125 °C": {"log10_per_second": {"HSE06": 2.1, "HISS": -0.3, "LC-ωPBE": -2.9, "r²SCAN": 2.3, "r²SCAN+rVV10": 2.2, "RPBE": 4.5}, "spread_in_decades": 7.4, "rate_over_that_with_D_for_every_moving_H": 2.7}, "forward at 400 °C": {"log10_per_second": {"HSE06": 6.7, "HISS": 5.3, "LC-ωPBE": 3.8, "r²SCAN": 6.9, "r²SCAN+rVV10": 6.8, "RPBE": 8.2}, "spread_in_decades": 4.4, "rate_over_that_with_D_for_every_moving_H": 1.6}, "reverse at 125 °C": {"log10_per_second": {"HSE06": -9.2, "HISS": -12.6, "LC-ωPBE": -15.1, "r²SCAN": -10.0, "r²SCAN+rVV10": -9.6, "RPBE": -5.5}, "spread_in_decades": 9.6, "rate_over_that_with_D_for_every_moving_H": 1.4}, "reverse at 400 °C": {"log10_per_second": {"HSE06": 0.1, "HISS": -2.0, "LC-ωPBE": -3.5, "r²SCAN": -0.4, "r²SCAN+rVV10": -0.2, "RPBE": 2.2}, "spread_in_decades": 5.7, "rate_over_that_with_D_for_every_moving_H": 1.2}}, "electrons_in_HSE06": {"gap of Si, eV": 1.13, "start": {"iao_charges": {"F235": -0.52, "H236": 0.44, "Si97": 0.5}, "hirshfeld_spins": {"Si97": 0.55}, "localised orbitals over the valence edge of Si": [{"eV": 0.0, "spin": "up", "filling": 1.0, "largest_shares": {"Si97": 0.37, "Si91": 0.08, "Si94": 0.06}}]}, "top": {"iao_charges": {"F235": -0.4, "H236": 0.35, "Si97": 0.91}, "hirshfeld_spins": {"Si95": 0.1, "H236": 0.09, "Si104": 0.07, "F235": 0.05}, "localised orbitals over the valence edge of Si": [{"eV": 1.13, "spin": "up", "filling": 1.0, "largest_shares": {"H236": 0.13, "Si104": 0.07, "Si87": 0.06, "Si95": 0.06}}]}, "end": {"iao_charges": {"F235": -0.54, "H236": -0.05, "Si97": 1.1}, "hirshfeld_spins": {"Si87": 0.41, "Si95": 0.07}}}, "ends_in_HSE06": {"start": [{"atom": "F235", "bonds_angstrom": {"H236": 0.97}}, {"atom": "H236", "bonds_angstrom": {"F235": 0.97}}, {"atom": "Si97", "bonds_angstrom": {"O107": 1.669, "Si91": 2.318, "Si94": 2.324}, "bond_angles_degrees": [106.9, 109.0, 113.2]}], "end": [{"atom": "F235", "bonds_angstrom": {"Si97": 1.605}}, {"atom": "H236", "bonds_angstrom": {"Si95": 1.505}}, {"atom": "Si97", "bonds_angstrom": {"F235": 1.605, "O107": 1.64, "Si91": 2.3, "Si94": 2.311}, "bond_angles_degrees": [102.9, 106.0, 107.9, 108.7, 112.1, 118.9]}]}, "near_atoms_in_HSE06_angstrom": {"start": {"H236": [-0.63, 1.36, 0.85], "F235": [-0.6, 0.4, 0.7], "Si95": [-2.05, -0.61, -1.27], "Si97": [2.25, 1.0, -0.34], "Si104": [-1.25, -2.55, -0.07], "Si86": [-0.71, 0.76, -2.74], "Si94": [0.77, 2.23, -1.65], "O113": [-0.4, 2.84, 1.14], "O115": [-0.94, -2.57, 1.54], "O170": [1.36, -1.5, 2.8], "O154": [-1.07, 1.29, 3.4], "Si101": [-3.66, 0.71, -0.14], "O223": [1.99, 1.29, 2.84], "O107": [3.29, 2.1, 0.36], "Si102": [-0.2, 3.77, -0.18], "O112": [-3.21, 1.64, 1.14], "Si91": [3.49, -0.53, -1.56], "Hf214": [0.29, 2.59, 3.05], "Si138": [2.1, -0.2, 3.51], "Si87": [-3.39, -1.83, -2.84], "O111": [4.43, -1.9, 1.31], "Si219": [-3.77, 1.84, 2.65], "O192": [3.6, -0.81, 3.33], "Si98": [4.38, 3.29, -0.09], "Si82": [4.77, 0.85, -2.95]}, "top, those over 0.1 Å from the start": {"H236": [0.0, 0.0, 0.0], "F235": [0.96, 0.12, 0.38], "Si95": [-1.9, -0.52, -1.15], "Si97": [2.21, 1.09, -0.71], "Si94": [0.68, 2.36, -1.81], "O154": [-1.04, 1.21, 3.35], "O107": [3.15, 2.05, 0.22], "Si87": [-3.31, -1.77, -2.78], "Si98": [4.31, 3.23, -0.12]}, "end, those over 0.1 Å from the start": {"H236": [-0.82, 0.31, 0.18], "F235": [1.53, 0.08, 0.59], "Si95": [-1.71, -0.33, -0.86], "Si97": [2.25, 0.98, -0.53], "O107": [3.24, 2.04, 0.24], "O112": [-3.29, 1.73, 1.18], "Si91": [3.54, -0.55, -1.66], "Si87": [-3.41, -1.9, -2.93]}}, "other_routes_in_r²SCAN": ["Its top lies 0.93 eV under the given one's, and in it Si94–Si97 also breaks and F235–H236 doesn't change as named.", "Its top lies 0.18 eV over the given one's."], "run_times": ["r²SCAN relaxation in our DFT code (234 atoms): 97 s on 16 vCPUs (AMD EPYC).", "r²SCAN single point with a search for lower states in our DFT code, 6 runs (233 to 235 atoms): 191 to 1,024 s each on 16 vCPUs (AMD EPYC, Intel Xeon, Intel Xeon 6975P-C).", "sketches of the reaction's routes from a model of springs: 4 s on 2 vCPUs (Intel Xeon).", "searches for saddles and their ends with a learned potential, and not DFT (235 atoms): 51 s on one shared H100.", "r²SCAN single point in our DFT code, 3 runs (235 atoms): 151 to 165 s each on 16 vCPUs (Intel Xeon).", "r²SCAN relaxation of a reaction's end in our DFT code, 8 runs (233 to 235 atoms): 83 to 657 s each on 16 vCPUs (AMD EPYC, Intel Xeon).", "r²SCAN elastic band in our DFT code, 3 runs (235 atoms): 2,151 to 2,998 s each on 32 vCPUs (AMD EPYC 9755).", "HSE06 relaxation in our DFT code (234 atoms): 419 s on 16 vCPUs (AMD EPYC).", "HSE06 single point with a search for lower states in our DFT code (234 atoms): 46 s on one H200.", "HSE06 relaxation of a reaction's end in our DFT code, 3 runs (233 to 235 atoms): 726 to 2,540 s each on 16 vCPUs (AMD EPYC, Intel Xeon Platinum 8488C).", "HSE06 elastic band in our DFT code (235 atoms): 400 s on one H100.", "HSE06 single point with a search for lower states in our DFT code, 3 runs (235 atoms): 44 to 71 s each on one H100.", "HSE06 single point with a search for lower states in our DFT code, 2 runs (233 to 234 atoms): 1,180 to 1,477 s each on 32 vCPUs (AMD EPYC, AMD EPYC 9755).", "HSE06 relaxation of a reaction's end in our DFT code (234 atoms): 17 s on one H100.", "HISS single point with a search for lower states in our DFT code, 4 runs (234 to 235 atoms): 59 to 94 s each on one H100.", "HISS single point with a search for lower states in our DFT code, 2 runs (233 to 234 atoms): 1,263 to 1,859 s each on 32 vCPUs (AMD EPYC, AMD EPYC 9755).", "RPBE single point with a search for lower states in our DFT code, 6 runs (233 to 235 atoms): 123 to 307 s each on 16 vCPUs (AMD EPYC).", "r²SCAN+rVV10 single point with a search for lower states in our DFT code, 6 runs (233 to 235 atoms): 193 to 1,358 s each on 16 vCPUs (AMD EPYC, Intel Xeon, Intel Xeon 6975P-C).", "LC-ωPBE single point with a search for lower states in our DFT code, 3 runs (235 atoms): 91 to 190 s each on one H100.", "LC-ωPBE single point with a search for lower states in our DFT code (234 atoms): 92 s on one H200.", "LC-ωPBE single point with a search for lower states in our DFT code, 2 runs (233 to 234 atoms): 2,277 to 5,425 s each on 32 vCPUs (AMD EPYC, Intel Xeon).", "r²SCAN displacements of hydrogen in our DFT code, 3 runs (235 atoms): 348 to 581 s each on 16 vCPUs (AMD EPYC)."]}